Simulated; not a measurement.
{"step": "H2* → 2 H*", "covered_by": "CO*, 8 in the cell, or 7.8 a nm²", "face": "Ir(111)", "about": "Part of a network of reactions for the thermal atomic layer deposition of Ir on itself. The slab was cut from the crystal at rev-vdW-DF2's lattice (a = 3.859 Å), and is 11.1 Å thick, with its lowest 67% of atoms held. In rev-vdW-DF2's tests of this slab with Cl, CO and an adatom, a finer k-mesh than the energies' moved an energy of adsorption by up to 0.02 eV (1.0%), a wider cell (where the site was the same) by 0.05 eV (2.3%), and more held layers by 0.06 eV (2.9%), where the percentages are of those energies' mean size.", "method": "Plane-wave PAW DFT in our DFT code. rev-vdW-DF2 made the structures and vibrations, from starts that learned potentials proposed, and r²SCAN+rVV10, optB88-vdW and RPBE are single points on those structures. optB88-vdW is close kin to rev-vdW-DF2, so their agreement shows little. RPBE has no dispersion, so it binds large fragments too weakly, to the slab and to each other. A star marks what is adsorbed. Energies are electronic, with no zero-point energy unless they say so. PET-MAD ran with D3 dispersion. The slab is Ir96, with its lowest 64 atoms held, in a cell of 1.03 nm² by 27.5 Å, with a dipole correction. Its k-mesh is 2×2 shifted for structures and 3×3 shifted for energies, which are extrapolated from a Gaussian smearing of 0.2 eV. Each energy had a search for lower electronic states. rev-vdW-DF2's also tested for a magnet, and the other methods have spin only where it found one. In a bond or a structure the slab's atoms are marked (s) and the layer's (l), and z is from the slab's highest atom under the layer alone. Atoms count as bonded within 1.22 times the sum of their covalent radii plus 0.1 Å, and hollows of different stacking aren't told apart. Wavenumbers are with the slab held still, so by the reduced mass the stretch of a bond to one of its atoms is too low, by up to about half where that atom is much the lighter. The layer is held still too, so the stretch of a heavy atom's bond to one of its light atoms can be several times too low. The layer's copies are spectators, and whatever the equation names is added to them. Every structure has that same count, which stay whole on the slab but are arranged anew, and its energy is taken against the layer alone, as its own search arranged it, which needn't be the lowest way. What is added can squeeze the spectators into the rest of a small cell, which can cost more than on a wide face at this coverage. Only a metal atom that is added, bare or in a complex, may bond to spectators, and not if one of its ligands is their like. Any other bond to one counts as another species, and so as another step. Whether such a layer would form, or last at a process's temperature, isn't tested here. Each reactant and product is at its lowest found, in a cell of its own with the whole layer. But H2* was sought by landing the free molecule, so a lower form may lie behind a barrier. A path may pass through such a form, and the values still count from the given one.", "the_layer_alone_in_rev-vdW-DF2": {"copies_by_their_bonds": {"C to 1 Ir": 8}}, "search": "The learned potential PET-MAD began 18 scans and 40 guesses with the bonds half made, tried tops in 80 further arrangements of the spectators, and refined the lowest. DFT tried 3 of its lowest paths, and a lower one may exist. Moves between sites, of the spectators too, are taken to be faster than the step.", "known_errors": ["Against 15 barriers of small molecules on Ru, Rh, Ir and NiAl, derived from measurements (three are those of functionals that match molecular beams, one of them RPBE), the mean absolute error was 0.41 eV (46% of the mean size) in rev-vdW-DF2, 0.50 (55%) in r²SCAN+rVV10, 0.35 (39%) in optB88-vdW and 0.16 (18%) in RPBE. On average rev-vdW-DF2 put the 7 from the gas 0.56 eV (77%) too low, the 5 splittings on the surface 0.29 eV (31%) too low and the 3 recombinations 0.28 eV (22%) too high. In rev-vdW-DF2, 29 differences between them of over 0.2 eV (0.87 on average) were 58% off, and 86% had the right sign. So rev-vdW-DF2 missed our pass mark (0.2 eV and 25%, with differences under 50% off and 85% right in sign). RPBE met it. Trends between faces are barely tested. No measured case had a halogen, a precursor or a large ligand, or was on Mo or a silicide.", "That check is of clean faces. Among spectators only two values were checked, water's binding among O on Ru and CO's barrier to burning among O on Rh (with 0.44 of a layer, against the measured 0.5), and the mean absolute error was 0.18 eV (20% of the mean size) in rev-vdW-DF2, 0.33 (37%) in r²SCAN+rVV10, 0.18 (21%) in optB88-vdW and 0.27 (30%) in RPBE. These are too few for a pass.", "A lower arrangement may exist. A fragment that is no step's reactant has seldom had such a start.", "Of 161 random states and tops on covered faces, a search twice as long from another seed found one lower by over 0.1 eV for 29 (18%), by 1.12 eV at most, and only a higher one for 25. It found one for 1 of the 2 that had none.", "In 14 random cases with no spin in the narrower cells, VASP's r²SCAN+rVV10 gave the saddles' heights over their two ends within 0.008 eV of this program's on average (1.0% of their mean size), and 0.04 eV at worst."], "outcome": "The top is a saddle that was converged on DFT's forces, with a negative curvature along its mode. DFT relaxations from its two sides gave the structures before and after it. Those could stop at 0.05 eV/Å, so either may be a shelf and no true minimum. It's the highest point of a path of several stages, not all of which DFT followed. The reactants are still whole on both sides of this saddle, so it only changes how they're bound. A further search went on from there towards the products, and its top lies 0.22 eV lower in rev-vdW-DF2.", "top_above_the_reactants_eV": {"covered": {"rev-vdW-DF2": 0.17, "r²SCAN+rVV10": 0.05, "optB88-vdW": 0.21, "RPBE": 0.45, "range": "0.40 eV, 182% of their mean size (0.16 eV without RPBE)"}, "clean": {"rev-vdW-DF2": 0.06, "r²SCAN+rVV10": 0.0, "optB88-vdW": 0.07, "RPBE": 0.16}}, "top_above_the_free_molecule_eV": {"covered": {"rev-vdW-DF2": 0.12, "r²SCAN+rVV10": 0.02, "optB88-vdW": 0.13, "RPBE": 0.45, "range": "0.43 eV, 239% of their mean size (0.11 eV without RPBE)", "signs": "too near zero to tell"}, "clean": {"rev-vdW-DF2": 0.01, "r²SCAN+rVV10": -0.06, "optB88-vdW": 0.01, "RPBE": 0.18}}, "top_above_the_products_eV": {"covered": {"rev-vdW-DF2": 0.89, "r²SCAN+rVV10": 1.02, "optB88-vdW": 0.82, "RPBE": 0.82, "range": "0.20 eV, 23% of their mean size (0.20 eV without RPBE)"}, "clean": {"rev-vdW-DF2": 1.01, "r²SCAN+rVV10": 1.19, "optB88-vdW": 0.95, "RPBE": 0.93}}, "reaction_energy_eV": {"covered": {"rev-vdW-DF2": -0.71, "r²SCAN+rVV10": -0.96, "optB88-vdW": -0.62, "RPBE": -0.37, "range": "0.59 eV, 89% of their mean size (0.34 eV without RPBE)", "signs": "agree"}, "clean": {"rev-vdW-DF2": -0.96, "r²SCAN+rVV10": -1.18, "optB88-vdW": -0.88, "RPBE": -0.77}}, "rise_of_the_top_from_the_clean_face_eV": {"rev-vdW-DF2": 0.11, "r²SCAN+rVV10": 0.08, "optB88-vdW": 0.12, "RPBE": 0.27, "range": "0.19 eV, 131% of their mean size (0.04 eV without RPBE)", "signs": "agree"}, "rates": {"about": "By transition-state theory, at kT/h over the highest in free energy of the top and the two sides, with no tunnelling, diffusion or count of equivalent paths. Where two fragments meet, a constant is per site, and is to be multiplied by both coverages. The adsorbate's atoms vibrate harmonically on a rigid slab, with imaginary modes and those under 50 cm⁻¹ raised to that, which understates the entropy of what is loosely bound. They leave out the layer's own vibrations and the entropy of its arrangements.", "°C": [200, 300, 400], "forward": {"rev-vdW-DF2_zero_point_change_to_the_top_eV": 0.02, "rev-vdW-DF2_prefactor_over_the_top_at_300_°C_per_s": "2.1e+11", "log10_rate_constant_per_s": {"rev-vdW-DF2": [9.3, 9.6, 9.8], "r²SCAN+rVV10": [10.5, 10.6, 10.7], "optB88-vdW": [8.9, 9.3, 9.5], "RPBE": [6.3, 7.2, 7.7], "range": [4.2, 3.4, 3.0], "range_without_RPBE": [1.6, 1.3, 1.2]}}, "backward": {"rev-vdW-DF2_zero_point_change_to_the_top_eV": -0.07, "rev-vdW-DF2_prefactor_over_the_top_at_300_°C_per_s": "5.2e+13", "log10_rate_constant_per_s": {"rev-vdW-DF2": [4.9, 6.6, 7.7], "r²SCAN+rVV10": [3.5, 5.4, 6.8], "optB88-vdW": [5.6, 7.1, 8.2], "RPBE": [5.6, 7.2, 8.3], "range": [2.1, 1.8, 1.5], "range_without_RPBE": [2.1, 1.7, 1.4]}}, "from_the_gas": {"about": "Of an ideal gas that is trapped at every collision, and then either leaves or takes this step, on 15 sites a nm². It assumes a free way to where the path begins, which may be a ready hole in the layer, so the real chance may be orders of magnitude lower.", "collisions_per_site_and_s_at_10_Pa": [57000.0, 52000.0, 48000.0], "log10_chance_per_collision_if_the_way_in_is_free": {"rev-vdW-DF2": [-2.9, -2.5, -2.2], "r²SCAN+rVV10": [-1.8, -1.6, -1.4], "optB88-vdW": [-2.9, -2.5, -2.3], "RPBE": [-6.3, -5.4, -4.6], "range": [4.5, 3.8, 3.2], "range_without_RPBE": [1.1, 0.9, 0.9]}}}, "in_rev-vdW-DF2": {"apart": {"H2*": "it lies clear of the slab", "H*": "H to 1 Ir"}, "along_the_path": {"before": {"eV_against_the_top_on_the_structures_mesh": -0.17, "parting_H1–H2_Å": 0.75, "bonded": "it lies clear of the slab"}, "top": {"eV_against_the_top_on_the_structures_mesh": 0.0, "parting_H1–H2_Å": 0.77, "bonded": "no bond to the slab"}, "after": {"eV_against_the_top_on_the_structures_mesh": -0.25, "parting_H1–H2_Å": 1.0, "bonded": "H to 1 Ir (×2)"}}, "at_the_top": {"bonds_to_the_slab_Å": "none, and the nearest contact is 2.22 Å", "own_bonds_Å": {"H1–H2": 0.77}, "bader_charge_e": 0.03, "bader_charges_e": {"H1": 0.03, "H2": -0.0}, "work_function_eV": {"the_layer_alone": 6.23, "with_it": 6.15}, "wavenumbers_cm-1": "379i 157 307 442 461 3993", "to_the_nearest_spectators_Å": ["H1–C(l) 2.53", "H2–C(l) 2.53", "H2–C(l) 2.71"], "structure_Å": "H1 0.00 0.00 2.17; H2 -0.17 0.72 1.96; C(l) 1.12 -2.24 1.80; C(l) 1.14 2.87 1.80; C(l) -2.85 0.31 1.83"}}, "notes": ["On the clean face, the saddle's mode hardly changes the reacting H–H distance, so it's mainly another motion, such as a turn, a slide or an approach to the slab."], "doubts": ["Some of these results are doubtful; see the notes after them."], "notes_on_the_results": {"doubts": ["The clean face's top has a second imaginary mode, of 129i cm⁻¹, so a lower structure may lie near."]}, "run_times": ["a search for a fragment's layers with the learned potential PET-MAD (136 atoms): 3,047 s on 16 vCPUs (AMD EPYC).", "anneals by molecular dynamics, and relaxations with a learned potential, and not DFT (112 atoms): 83 s on one shared H100.", "relaxations with a learned potential, and not DFT (112 atoms): 2 s on one shared H100.", "rev-vdW-DF2 relaxation of a slab in our DFT code, 5 runs (112 atoms): 79 to 122 s each on 16 vCPUs (AMD EPYC, Intel Xeon).", "rev-vdW-DF2 single point on a slab in our DFT code, with a search for lower electronic states, 3 runs (112 to 114 atoms): 47 to 1,011 s each on 16 vCPUs (AMD EPYC, Intel Xeon).", "a search for a fragment's poses with the learned potential PET-MAD (98 atoms): 132 s on 16 vCPUs (AMD EPYC).", "a search for a step's saddles with the learned potential PET-MAD, 3 runs (98 to 114 atoms): 1,114 to 3,583 s each on 16 vCPUs (AMD EPYC, Intel Xeon).", "a search for a fragment's poses among spectators with the learned potential PET-MAD (114 atoms): 471 s on 16 vCPUs (Intel Xeon).", "rev-vdW-DF2 search for a saddle and its ends in our DFT code, with the learned potential PET-MAD choosing the steps, 3 runs (114 atoms): 610 to 2,170 s each on 16 vCPUs (AMD EPYC).", "r²SCAN+rVV10 single point on a slab in our DFT code, with a search for lower electronic states, 2 runs (112 to 114 atoms): 358 to 541 s each on 16 vCPUs (AMD EPYC, Intel Xeon).", "optB88-vdW single point on a slab in our DFT code, with a search for lower electronic states, 2 runs (112 to 114 atoms): 72 to 119 s each on 16 vCPUs (AMD EPYC, Intel Xeon).", "RPBE single point on a slab in our DFT code, with a search for lower electronic states, 2 runs (112 to 114 atoms): 49 to 90 s each on 16 vCPUs (AMD EPYC, Intel Xeon).", "rev-vdW-DF2 force constants of an adsorbate by finite differences in our DFT code (114 atoms): 355 s on 16 vCPUs (Intel Xeon)."]}